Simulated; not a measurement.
{"formula": "YPd4GaAl2", "space_group": "R-3m", "property": "relaxed structure and formation energy", "method": {"name": "r²SCAN", "program": "dft", "known_error": "On alloys and other crystals with few anions or none in our tests, it missed measured formation enthalpies by 0.05 eV per atom and volumes by 1.5% on average. Its competing phases and elements may have used any of our builds. Put on one zero, their energies agreed within 0.13 meV per atom in nine of ten, but about one magnetic run in fifty ended in another state."}, "notes": ["A learned potential took the relaxation's first steps, and DFT finished it. No distortion of lower symmetry was looked for, except any that an order of spins or orbitals brings, so the crystal may be unstable against one.", "The hull is built from a list of measured and predicted phases of these elements, in the same method. Most of those were relaxed by a learned potential and then loosely by DFT, which in a few left the potential's cell as it was.", "In our tests the cohesive energies of 22 transition metals missed by 0.4 eV per atom on average, and a compound carries its elements' errors in proportion.", "The states at the Fermi level are averaged over about 0.1 eV.", "A label such as Pd1 counts that element's sites, in the structure's order.", "Our list of phases has no other structure of this formula, so none was compared."], "structure": {"cell": {"a": 4.279, "c": 25.405}, "sites": [["Y", "3a", 0, 0, 0], ["Pd", "6c", 0, 0, 0.1334], ["Pd", "6c", 0, 0, 0.4026], ["Ga", "3b", 0, 0, 0.5], ["Al", "6c", 0, 0, 0.2423]], "relaxed_in": "r²SCAN", "before_relaxation": {"source": "a calculated one from the Alexandria database", "space_group": "R-3m", "cell": {"a": 4.315, "c": 25.464}, "sites": [["Y", "3a", 0, 0, 0], ["Pd", "6c", 0, 0, 0.1327], ["Pd", "6c", 0, 0, 0.4012], ["Ga", "3b", 0, 0, 0.5], ["Al", "6c", 0, 0, 0.2429]]}}, "values": {"formation_energy_eV_per_atom": -0.826, "energy_above_hull_meV_per_atom": 98, "cohesive_energy_eV_per_atom": 4.64, "band_gap_eV": 0.0, "states_at_fermi_level_per_eV_per_atom": 0.32, "unenhanced_sommerfeld_coefficient_mJ_per_K2_per_mol_of_atoms": 0.76, "density_g_per_cm3": 7.89, "volume_Å3_per_atom": 16.78, "magnetic_order": "none", "dimensions_of_bonding": 3, "is_polar": false, "nearest_neighbours_Å": {"Pd–Ga": 2.48, "Pd–Al": 2.53, "Y–Pd": 3.03}, "neighbours": {"Y": "8 Pd (6 at 3.03 and 2 at 3.39 Å) and 6 Al at 3.38 Å", "Pd1": "3 Ga at 2.61 Å, 4 Al (3 at 2.69 and 1 at 2.77 Å), 6 Pd (3 at 2.96 and 3 at 2.99 Å) and 1 Y at 3.39 Å", "Pd2": "1 Ga at 2.48 Å, 3 Al at 2.53 Å, 3 Pd at 2.96 Å and 3 Y at 3.03 Å", "Ga": "8 Pd (2 at 2.48 and 6 at 2.61 Å) [cube]", "Al": "7 Pd (3 at 2.53, 3 at 2.69 and 1 at 2.77 Å), 3 Ga at 3.13 Å and 3 Y at 3.38 Å"}, "lowest_mixture_of_other_formulas": [{"formula": "YPd5Al2", "space_group": "I4/mmm", "share_of_atoms": 0.5, "formation_energy_eV_per_atom": -0.957, "structure_is_from": "the Materials Project"}, {"formula": "PdAl", "space_group": "P2_13", "share_of_atoms": 0.25, "formation_energy_eV_per_atom": -0.926, "structure_is_from": "the Materials Project"}, {"formula": "YPdGa2", "space_group": "Cmcm", "share_of_atoms": 0.25, "formation_energy_eV_per_atom": -0.857, "structure_is_from": "the Materials Project"}], "energy_above_that_mixture_meV_per_atom": 98}, "notes_on_the_results": {"notes": ["The formation energy is relative to hcp Y (ferromagnetic in r²SCAN, unlike the real metal; the moments lower that metal by about 40 meV per Y atom), fcc Pd (ferromagnetic in r²SCAN, unlike the real metal; the moments lower that metal by about 10 meV per Pd atom), α-Ga and fcc Al.", "No lower state came from starting with parallel spins."]}, "run_times": {"relaxation_and_ground_state": ["The learned potential PET-MAD, first guess at the structure, which DFT may not use (8 atoms): 9 s on 4 vCPUs (AMD EPYC).", "r²SCAN single point, 5 runs (8 atoms): from 9 s (256 k-points, light settings) to 17 s (722 k-points) on 4 vCPUs (Intel Xeon), summing to 66 s.", "r²SCAN relaxation (8 atoms, 338 k-points, 6 steps): 5 s on 16 vCPUs (AMD EPYC).", "r²SCAN single point with band energies (8 atoms, 392 k-points, bands at 180 k-points): 8 s on 16 vCPUs (AMD EPYC).", "Together these used 8.5 vCPU-minutes."]}}